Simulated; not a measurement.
{"formula": "Ba2DyCu4O8", "space_group": "Cmmm", "property": "orbital make-up of the electronic states", "method": {"name": "r²SCAN, with Löwdin's projections of the states", "program": "our DFT code", "known_error": "In our tests on 61 crystals, our DFT code and VASP agreed within 0.05 eV on a centre and 1 point on a share nine times in ten, but another choice of orbitals often changes a share by 10 to 60% of itself, and typically moves a centre by 0.1 eV, or by 0.3 for an early metal's d and 0.7 for a metal's p."}, "notes": ["Our DFT code projects the states on free atoms' orbitals, made orthogonal by Löwdin's method, and our own script averages over energy, so counts and shares are approximate.", "A shell's centre is the mean energy of the middle 80% of its filled states, over all its element's atoms, and its marks are the means around their 10% and 90% points. Its count includes its share of the bonds, so a formally empty shell has one too.", "What a shell has below the lowest energy that is counted, as in the 2s bands of N, O and F, is left out, so its count can be short.", "Energies are from the Fermi level, and states are counted down to −12 eV, or −17 for Ba 5p. A shell may have gaps between its marks, so its centre is a mean and needn't be a level. Weight in a distant band can pull a mark far out, and the centre too.", "Densities of states are of both spins, and are converged to about 5%, except beside narrow peaks and in dips. Those at the Fermi level are averaged over about 0.1 eV, so beside a steep edge they take in its tail.", "The rest of the states lies in shells that aren't named, such as most elements' outer s, or in no orbital, as between the atoms. Most metals' empty p shells aren't projected on, so their neighbours' counts and shares take in part of that weight.", "The empty d shell of Ba is projected on for the shares, and not for the counts.", "The d shells of Ba and Dy are wide enough to take in part of the neighbours' states, so their weight in the filled states and at the Fermi level can be too high.", "These states are calculated without spin–orbit coupling, which would split Ba 5p.", "The remaining notes are on the crystal's structure and ground state.", "Dy is calculated as trivalent, with its 4f electrons held in the core, so their moment and levels are left out. Its PAW file is pslibrary's, regenerated with an added f projector that was set by agreement with VASP.", "Without a U, r²SCAN can turn an insulating oxide or halide with moments into a metal.", "r²SCAN can give a metal moments that are too large, or that the real one lacks, and can choose the wrong order."], "structure": {"cell": {"a": 3.852, "b": 27.091, "c": 3.855}, "sites": [["Ba", "4i", 0, 0.1351, 0], ["Dy", "2a", 0, 0, 0], ["Cu", "4j", 0, 0.2872, 0.5], ["Cu", "4j", 0, 0.4392, 0.5], ["O", "4i", 0, 0.4474, 0], ["O", "4j", 0, 0.0523, 0.5], ["O", "4j", 0, 0.2182, 0.5], ["O", "4j", 0, 0.3544, 0.5]], "relaxed_in": "r²SCAN", "starting_structure": "a calculated one from the Materials Project"}, "values": {"filled_shells": {"Ba 5p": {"electrons_per_atom": 5.9, "centre_eV": -11.38, "lower_mark_eV": -11.7, "upper_mark_eV": -10.1}, "Dy 5d": {"electrons_per_atom": 1.2, "centre_eV": -3.81, "lower_mark_eV": -6.1, "upper_mark_eV": -1.7}, "Cu 3d": {"electrons_per_atom": 9.2, "centre_eV": -2.86, "lower_mark_eV": -5.2, "upper_mark_eV": -1.1}, "O 2p": {"electrons_per_atom": 5.1, "centre_eV": -3.18, "lower_mark_eV": -5.8, "upper_mark_eV": -1.0}}, "states_at_the_fermi_level_per_eV_per_atom": 0.15, "mean_states_per_eV_per_atom_in_ranges_from_the_fermi_level": {"−1.5 to 0 eV": 0.77, "−0.3 to 0 eV": 0.2, "0 to 0.3 eV": 0.12, "0 to 1.5 eV": 0.18}, "shares_at_the_fermi_level_percent": {"O 2p": 46, "Cu 3d": 44, "Ba 5d": 1, "the rest": 8}, "states_at_the_fermi_level_per_eV_per_atom_of_its_element": {"Ba 5d": 0.012, "Dy 5d": 0.005, "Cu 3d": 0.25, "O 2p": 0.13}}, "ground_state": {"method": "r²SCAN", "program": "our DFT code", "energy_above_hull_meV_per_atom": 0, "magnetic_order_without_4f_moments": "antiferromagnetic"}, "notes_on_the_results": {"notes": ["Within 1.5 eV of the Fermi level the density of states, per eV and atom and averaged over about 0.1 eV, is highest (1.55) at −1.30 eV. Within 1.5 eV of the Fermi level it is lowest (0.11) at +0.40 eV."]}, "run_times": {"this_property": ["Our DFT code, r²SCAN single point with density of states, 2 runs (30 atoms, 147 k-points, 720-point k-mesh for the density of states, spin-polarised): 2.6 to 2.8 min each on 16 vCPUs (AMD EPYC).", "Of these, the runs added for the analysis of the shells (methods run: r²SCAN) used 45 vCPU-minutes.", "Of these, the runs added for the analysis of the Fermi level (methods run: r²SCAN) used 42 vCPU-minutes.", "A calculation may also rest on runs that weren't added for it."]}}